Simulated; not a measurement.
{"formula": "MnPtSb", "space_group": "F-43m", "property": "Bader charges", "method": {"name": "r²SCAN, with Bader's analysis of the density", "program": "our DFT code", "known_error": "In our tests on over 100 crystals, our DFT code's and VASP's mean charges of an element differed by 0.01 e in the median, and by about 0.3 e at most, in perchlorates, where our DFT code's match a calculation with all the electrons."}, "notes": ["A Bader charge is not an oxidation state: in a salt it's usually smaller, and in an alloy it also counts how the atoms share the space.", "Our own script averages the atoms' charges, and gives any maximum of the density on a bond between two like atoms of a non-metal or metalloid to those atoms.", "Electrons between the atoms, as in an electride, count as an atom's unless the density has a maximum there.", "The values leave out spin–orbit coupling.", "The remaining notes are on the crystal's structure and ground state.", "r²SCAN can give a metal moments that are too large, or that the real one lacks, and can choose the wrong order.", "r²SCAN's large moments on Mn made several metals' volumes over 5% too large in our tests."], "caution": "The crystal's structure or ground state is in some doubt; see the notes after the results.", "structure": {"cell": {"a": 6.213}, "sites": [["Mn", "4a", 0, 0, 0], ["Pt", "4c", 0.25, 0.25, 0.25], ["Sb", "4b", 0.5, 0.5, 0.5]], "relaxed_in": "r²SCAN", "starting_structure": "a measured one from the Crystallography Open Database"}, "values": {"mean_charges_e": {"Mn": 0.97, "Pt": -1.33, "Sb": 0.36}, "mean_basin_volumes_Å3": {"Mn": 12.9, "Pt": 23.9, "Sb": 23.1}}, "ground_state": {"method": "r²SCAN", "program": "our DFT code", "energy_above_hull_meV_per_atom": 0, "magnetic_order": "ferromagnetic"}, "notes_on_the_results": {"notes": ["The remaining notes are on the crystal's structure and ground state.", "Learned potentials relaxed some other structures of this formula and put them higher, and DFT didn't calculate them, so one may still be lower."]}, "run_times": {"this_property": ["Our DFT code, r²SCAN single point with Bader charges (3 atoms, 15×15×15 k-mesh, spin-polarised): 24 s on 4 vCPUs (AMD EPYC)."]}}